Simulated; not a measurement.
{"formula": "Ag3AsO4", "space_group": "R3c", "property": "band gap", "method": {"name": "HSE06, without phonons or spin–orbit coupling, but for the values that name the coupling", "program": "dft", "known_error": "In our tests on 80 compounds of Cu or Ag, HSE06 missed the measured gap by 0.35 eV on average, and was usually too narrow."}, "notes": ["Coordinates of k are in the reciprocal axes of the conventional cell."], "caution": "The crystal's structure or ground state is in some doubt; see the notes after the results.", "structure": {"cell": {"a": 8.695, "c": 10.609}, "sites": [["Ag", "18b", 0.0305, 0.2667, 0], ["As", "6a", 0, 0, 0.237], ["O", "6a", 0, 0, 0.396], ["O", "18b", 0.2123, 0.0951, 0.1814]], "relaxed_in": "r²SCAN", "starting_structure": "a calculated one from the Alexandria database"}, "values": {"band_gap_eV": 1.42, "gap_type": "indirect", "valence_top_at": "zone-boundary point k = (0.5, 0.5, 0)", "conduction_bottom_at": "Γ", "least_direct_gap_eV": 1.56, "least_direct_gap_at": "Γ", "band_gap_with_spin_orbit_eV": 1.4}, "measured": ["Measured on Ag3AsO4 (P-43n): band gap 1.55 eV (powder, diffuse reflectance).", "Measured on Ag3AsO4 (P-43n): band gap 1.6 eV (powder).", "Measured on Ag3AsO4 (P-43n): optical gap 1.55 eV (from a Tauc plot for direct transitions, at an unstated temperature, by diffuse reflectance, on a powder)."], "ground_state": {"method": "r²SCAN", "program": "dft", "energy_above_hull_meV_per_atom": 7, "band_gap_eV": 0.39, "magnetic_order": "none"}, "notes_on_the_results": {"notes": ["The gap with spin–orbit coupling is HSE06's, less the 0.02 eV that the coupling takes from the gap in r²SCAN on this structure.", "The remaining notes are on the crystal's structure and ground state.", "The crystal lies 7 meV per atom above another structure of this formula, one built by analogy with a form of Ag₃VO₄, in space group C2/c."]}, "run_times": {"this_property": ["HSE06 single point with band energies (16 atoms, 54 k-points, bands at 2 k-points): 53 s on 16 vCPUs (AMD EPYC).", "r²SCAN+SOC single point with band energies (16 atoms, 54 k-points, with a search for the band edges over many further k-points): 24 s on 16 vCPUs (AMD EPYC).", "Together these used 21 vCPU-minutes.", "Of these, the runs added for a study of the band edges with spin–orbit coupling (methods run: r²SCAN+SOC) used 6.4 vCPU-minutes.", "A calculation may also rest on runs that weren't added for it."]}}